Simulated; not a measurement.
{"formula": "Zr3Co4Ga2", "space_group": "C2/m", "property": "altermagnetism and spin splitting", "method": {"name": "r²SCAN", "program": "dft", "known_error": "Its classing of a given order agreed with a second analysis for all 137 antiferromagnets in our tests, so it is as sure as the calculated order and structure."}, "notes": ["The remaining notes are on the crystal's structure and ground state.", "r²SCAN puts the magnetic metals Cr, Fe and Co too low in energy beside many of their compounds, so one that has been made can seem unstable, most of all where that element is among its competing phases.", "r²SCAN can give a metal moments that are too large, or that the real one lacks, and can choose the wrong order."], "structure": {"cell": {"a": 9.029, "b": 4.045, "c": 7.711, "beta": 95.74}, "sites": [["Zr", "2a", 0, 0, 0], ["Zr", "4i", 0.3702, 0, 0.6227], ["Co", "4i", 0.075, 0, 0.6244], ["Co", "4i", 0.27, 0, 0.9146], ["Ga", "4i", 0.3228, 0, 0.2261]], "relaxed_in": "r²SCAN", "starting_structure": "a calculated one from the Alexandria database"}, "values": {"is_altermagnet": false, "largest_spin_moment_within_a_sphere_μB": 1.15}, "ground_state": {"method": "r²SCAN", "program": "dft", "energy_above_hull_meV_per_atom": 147, "magnetic_order": "antiferromagnetic"}, "notes_on_the_results": {"notes": ["In the calculated order, spins are parallel out to 4.21 Å, and opposed in all of the Co2–Co2 pairs at 4.23 Å and in all of the Co1–Co2 pairs at 4.23 Å. An element's sites are numbered as they come in the structure. The real crystal's pattern can be another.", "It isn't an altermagnet, since a translation takes one spin's atoms to the other's, which makes the two spins' bands the same at every k-point. None of the orders that were searched is one."]}}